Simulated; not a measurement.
{"formula": "BaCd3Br8", "space_group": "R-3m", "property": "relaxed structure and formation energy", "method": {"name": "r²SCAN+rVV10", "program": "dft", "known_error": "On layered crystals in our tests, it missed measured formation enthalpies by 0.08 eV per atom and volumes by 1.9% on average. Its competing phases and elements may have used any of our builds. Put on one zero, their energies agreed within 0.13 meV per atom in nine of ten, but about one magnetic run in fifty ended in another state."}, "notes": ["A learned potential took the relaxation's first steps, and DFT finished it. No distortion of lower symmetry was looked for, except any that an order of spins or orbitals brings, so the crystal may be unstable against one.", "The hull is built from a list of measured and predicted phases of these elements, in the same method. Most of those were relaxed by a learned potential and then loosely by DFT, which in a few left the potential's cell as it was.", "A label such as Br1 counts that element's sites, in the structure's order.", "The formation energy is relative to bcc Ba, hcp Cd and solid Br₂.", "Our list of phases has no other structure of this formula, so none was compared.", "The gap of a halide in r²SCAN+rVV10 is typically 25 to 35% too narrow, by our tests."], "values": {"formation_energy_eV_per_atom": -1.339, "energy_above_hull_meV_per_atom": 86, "cohesive_energy_eV_per_atom": 2.85, "band_gap_eV": 3.06, "gap_is_direct": false, "least_direct_gap_eV": 3.1, "density_g_per_cm3": 4.84, "volume_Å3_per_atom": 31.85, "magnetic_order": "none", "dimensions_of_bonding": 2, "is_polar": false, "nearest_neighbours_Å": {"Cd–Br": 2.79, "Ba–Br": 3.13}, "neighbours": {"Ba": "6 Br at 3.13 Å [BaBr₆ octahedron, angles 83 to 97°]", "Cd": "6 Br (4 at 2.79 and 2 at 2.88 Å) [CdBr₆ octahedron, angles 84 to 96°]", "Br1": "3 Cd at 2.88 Å", "Br2": "2 Cd at 2.79 Å (98° apart) and 1 Ba at 3.13 Å"}, "lowest_mixture_of_other_formulas": [{"formula": "CdBr2", "space_group": "P6_3mc", "share_of_atoms": 0.75, "formation_energy_eV_per_atom": -1.048, "structure_is_from": "the Materials Project"}, {"formula": "BaBr2", "space_group": "Pnma", "share_of_atoms": 0.25, "formation_energy_eV_per_atom": -2.556, "structure_is_from": "the Materials Project"}], "energy_above_that_mixture_meV_per_atom": 86}, "structure": {"cell": {"a": 8.423, "c": 18.663}, "sites": [["Ba", "3a", 0, 0, 0], ["Cd", "9e", 0.5, 0, 0], ["Br", "6c", 0, 0, 0.2501], ["Br", "18h", 0.1478, 0.8522, 0.5826]], "relaxed_in": "r²SCAN+rVV10", "before_relaxation": {"source": "a calculated one from the Alexandria database", "space_group": "R-3m", "cell": {"a": 8.591, "c": 19.997}, "sites": [["Ba", "3a", 0, 0, 0], ["Cd", "9e", 0.5, 0, 0], ["Br", "6c", 0, 0, 0.256], ["Br", "18h", 0.1479, 0.8521, 0.5877]]}}, "notes_on_the_results": {"notes": ["Through its 6 Br, Ba shares edges with 6 Cd. Through its 6 Br, Cd shares edges with 2 Ba and 4 Cd.", "The strongest bonds, judged by their lengths, form layers, and the shortest contact between those is Br–Br at 3.76 Å.", "No moments survive from a start with parallel spins.", "The band gap is indirect, from the zone-boundary point k = (0, 0.5, 1) to Γ. The least direct gap lies at Γ. Here k is in the reciprocal axes of the conventional cell."]}, "run_times": {"relaxation_and_ground_state": ["The learned potential PET-MAD, first guess at the structure, which DFT may not use (12 atoms): 11 s on 4 vCPUs (AMD EPYC).", "r²SCAN+rVV10 single point (12 atoms, 3×3×3 k-mesh, spin-polarised): 17 s on 4 vCPUs (Intel Xeon).", "r²SCAN+rVV10 relaxation (12 atoms, 3×3×3 k-mesh, 6 steps): 25 s on 4 vCPUs (Intel Xeon).", "r²SCAN+rVV10 relaxation (12 atoms, 98 k-points, 2 steps): 9 s on 16 vCPUs (Intel Xeon).", "r²SCAN+rVV10 single point with band energies (12 atoms, 3×3×3 k-mesh, bands at 43 k-points): 15 s on 16 vCPUs (Intel Xeon).", "r²SCAN+rVV10 single point with band energies (12 atoms, 3×3×3 k-mesh, bands at 17 k-points): 14 s on 4 vCPUs (Intel Xeon).", "Together these used 11 vCPU-minutes."]}}